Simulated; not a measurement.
{"formula": "SmRhSn", "space_group": "P-62m", "property": "dilute substitutional solute", "of": {"solute": "Mn"}, "method": {"name": "r²SCAN supercell, relaxed in a fixed cell and corrected for its strain", "program": "our DFT code", "known_error": "In pure non-magnetic metals, plain r²SCAN missed 22 measured heats of solution by 0.13 eV on average and up to 0.5, 32 changes of volume by 0.6 Å³ and up to 3.8, with transition metals' the worst, and 18 bindings with a vacancy by 0.07 eV and up to 0.2, and all three heats at saturation were 0.3 to 0.7 eV too high; no compound was checked."}, "notes": ["One atom of Mn took the place of one of Sn or Rh or Sm in a supercell of 54 atoms that repeats every 10.9 Å, and the atoms were relaxed in the fixed cell. Each of four unlike sites was calculated.", "No site between the atoms was calculated. Each cell was relaxed again after the Mn had been pushed 0.3 Å off its place, so that no symmetry could hold it. That gained no more than 0.02 eV. A lower form may still have been missed. Zero-point motion and the entropy of vibrations are left out. The 4f electrons of Sm are held in the core, so their moments are left out, and their number can't change.", "An element's sites are numbered in the order in which the structure lists them.", "The values leave out spin–orbit coupling.", "The remaining notes are on the crystal's structure and ground state.", "Sm is calculated as trivalent, with its 4f electrons held in the core, so their moment and levels are left out. Its PAW file is pslibrary's, regenerated with an added f projector that was set by agreement with VASP.", "The ground state's values with spin–orbit coupling are our DFT code's without it, plus the changes that VASP finds in r²SCAN, since our DFT code can't add it with our PAW files that hold 4f electrons in the core."], "caution": "The crystal's structure or ground state is in some doubt; see the notes after the results.", "structure": {"cell": {"a": 7.551, "c": 3.948}, "sites": [["Sm", "3f", 0.4101, 0, 0], ["Rh", "1a", 0, 0, 0], ["Rh", "2d", "1/3", "2/3", 0.5], ["Sn", "3g", 0.7438, 0, 0.5]], "relaxed_in": "r²SCAN", "starting_structure": "a calculated one from the Materials Project"}, "values": {"replaces": "Sn", "heat_of_solution_from_its_element_eV": 0.07, "chemical_potential_of_the_replaced_atom_for_that_heat_from_its_element_eV": -1.19, "heat_of_solution_at_saturation_eV": 0.2, "change_of_volume_Å3_per_solute_atom": -3.3, "solute_moment_μB": 4.1}, "ground_state": {"method": "r²SCAN", "program": "our DFT code", "energy_above_hull_meV_per_atom": 0, "magnetic_order_without_4f_moments": "none"}, "notes_on_the_results": {"notes": ["Its heat of solution on Sn is 0.07 eV, counted from antiferromagnetic δ-Mn (space group Im-3m, lower in r²SCAN than its usual form). That is for the growth of the host that favours the solute most, with a chemical potential, counted from the element at 0 K, of −1.19 eV for Sn, in equilibrium with solid Sm₂Rh₂Sn from Alexandria. The heat would be 0.34 eV on Rh1, 0.46 eV on Sm and 0.56 eV on Rh2, in the growth that favours each. So those differences needn't be site preferences. The Mn prefers the site of Sn to that of Rh1 by 0.67 eV where the host is grown poorest in Sn, the site of Rh1 to that of Sm by 0.46 eV where it is poorest in Rh, and the site of Sm to that of Sn by 0.28 eV where it is poorest in Sm. At saturation the heat on Sn is 0.20 eV, with chemical potentials, counted from the elements at 0 K, of −0.13 eV for Mn and −1.19 eV for Sn, in equilibrium with solid Sm₂Rh₂Sn from Alexandria, solid Mn₃Rh from the Materials Project and solid Sm₃RhSn₂ from Alexandria. That heat depends on how stable solid Sm₂Rh₂Sn and solid Sm₃RhSn₂ really are, for which only a predicted structure was used. The higher the heat at saturation, the less dissolves.", "With the Mn on Sn, relaxing moves the nearest atoms: 4 Rh by 0.03 Å inwards on average; 2 Sm by under 0.01 Å. The Mn ends 0.15 Å off the site, and as nearest neighbours has 4 Rh at 2.65 to 2.90 Å, 2 Sn at 3.19 Å and 2 Sm at 3.32 Å. By the cell's stress and the host's bulk modulus, each atom of Mn would shrink the crystal by 3.3 Å³, or 15% of a mean atom's volume. The Mn has a moment of 4.12 μB. A real solute's may fluctuate or be screened, which this calculation can't show, and its size and heat depend on it. The cell has a net moment of 4.16 μB, along the solute's.", "On Rh1 the Mn would change the volume by +3.6 Å³, has a moment of 3.63 μB, and has 6 Sn at 2.79 Å and 3 Sm at 3.15 Å. On Sm it would change the volume by −10.9 Å³, has a moment of 4.29 μB, and has 5 Rh at 2.85 to 2.95 Å and 6 Sn at 3.15 to 3.22 Å. On Rh2 it would change the volume by +5.3 Å³, has a moment of 3.98 μB, and has 3 Sn at 2.83 Å and 6 Sm at 3.12 Å.", "The remaining notes are on the crystal's structure and ground state.", "Learned potentials relaxed some other structures of this formula and put them higher, and DFT didn't calculate them, so one may still be lower."]}, "run_times": {"this_property": ["Choice of a supercell: 3 s on 16 vCPUs (AMD EPYC).", "Our DFT code, r²SCAN single point, 11 runs: from 55 s (54 atoms, 3×3×3 k-mesh, spin-polarised) to 15 min (54 atoms, 175 k-points, spin-polarised) on 16 vCPUs, summing to 60 min.", "Our DFT code, r²SCAN relaxation in a fixed cell, 16 runs (54 atoms, 3×3×3 k-mesh): from 35 s (4 steps) to 12 min (spin-polarised, 5 steps) on 16 vCPUs, summing to 74 min.", "Together these used 36 vCPU-hours.", "Its runs, timed or not, include those on the perfect crystal, but not any shared ones behind its elements' energies and its competing phases."]}}